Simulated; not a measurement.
{"formula": "AgSbOSe", "space_group": "P2_1", "property": "electric field gradients and quadrupole couplings", "method": {"name": "r²SCAN", "program": "dft", "known_error": "In our tests on 74 crystals, 83 quadrupole couplings of various elements lay typically 10% from the measured ones, and within 25% four times in five, though small ones can be far off."}, "notes": ["The gradients are for atoms at rest. Vzz is the tensor's principal value of largest size. A coupling is the size of eQVzz/h, for the isotope's tabulated quadrupole moment Q (Stone, IAEA, INDC(NDS)-0833, 2021). A site's number counts its element's sites in the structure's order.", "Spin–orbit coupling is left out, which can move the gradients at and beside Sb. In our tests it moved some heavy elements' by next to nothing, and Bi's in Bi₂Se₃ by over half.", "The remaining notes are on the crystal's structure and ground state.", "r²SCAN puts Cu's and Ag's filled d levels too high, so such a compound's gap is typically 0.6 to 1.1 eV too narrow, and can close."], "caution": "Some of these results are doubtful; see the notes after them.", "structure": {"cell": {"a": 6.194, "b": 5.343, "c": 11.009, "beta": 95.83}, "sites": [["Ag", "2a", 0.0505, 0.2804, 0.1073], ["Ag", "2a", 0.3668, 0, -0.0137], ["Sb", "2a", -0.0593, 0.7778, 0.5818], ["Sb", "2a", 0.353, 0.3042, 0.7046], ["O", "2a", 0.1677, 1.0404, 0.5572], ["O", "2a", 0.1932, 0.5172, 0.5683], ["Se", "2a", 0.0259, 0.2732, 0.8365], ["Se", "2a", 0.4938, 0.2355, 0.1841]], "relaxed_in": "r²SCAN", "starting_structure": "a calculated one from the Open Quantum Materials Database"}, "values": {"sites": {"Ag1": {"Vzz_1e21_V_per_m2": -4.61, "asymmetry": 0.78}, "Ag2": {"Vzz_1e21_V_per_m2": -13.0, "asymmetry": 0.99}, "Sb1": {"Vzz_1e21_V_per_m2": -29.9, "asymmetry": 0.61, "Vzz_axis": "at 60° to its shortest bond (to O)", "isotope": "121Sb", "quadrupole_coupling_size_MHz": 393, "highest_NQR_line_MHz": 111}, "Sb2": {"Vzz_1e21_V_per_m2": -27.7, "asymmetry": 0.3, "Vzz_axis": "at 67° to its shortest bond (to O)", "isotope": "121Sb", "quadrupole_coupling_size_MHz": 364, "highest_NQR_line_MHz": 107}, "O1": {"Vzz_1e21_V_per_m2": -7.51, "asymmetry": 0.65, "isotope": "17O", "quadrupole_coupling_size_MHz": 4.65, "highest_NQR_line_MHz": 1.3}, "O2": {"Vzz_1e21_V_per_m2": -8.81, "asymmetry": 0.38, "isotope": "17O", "quadrupole_coupling_size_MHz": 5.45, "highest_NQR_line_MHz": 1.59}, "Se1": {"Vzz_1e21_V_per_m2": 24.3, "asymmetry": 0.73}, "Se2": {"Vzz_1e21_V_per_m2": 12.0, "asymmetry": 0.68}}}, "ground_state": {"method": "r²SCAN", "program": "dft", "energy_above_hull_meV_per_atom": 89, "magnetic_order": "none"}, "notes_on_the_results": {"notes": ["By Löwdin's projections, Sb1's p orbital along the axis of Vzz holds 0.87 electrons, and the two across it 0.52 each on average; Sb2's p orbital along the axis of Vzz holds 0.93 electrons, and the two across it 0.65 each on average. These counts move charge from anions to cations, so they compare only between sites with like neighbours, and to about 0.03 electron. In our tests such counts followed large changes of a gradient, but not always those of about 10%.", "Where the asymmetry is near 1, Vzz's sign and axis say little.", "The remaining notes are on the crystal's structure and ground state.", "The crystal's relaxation moved far from the starting structure.", "Started from a learned potential's guess instead, DFT relaxes the crystal into another form, with space group P2_1 and 22.83 Å³ per atom, which is 11 meV per atom lower, and which the energy above the hull doesn't count."]}, "run_times": {"this_property": ["r²SCAN single point with electric field gradients (16 atoms, 108 k-points): 10 s on 16 vCPUs (AMD EPYC).", "r²SCAN single point (16 atoms, 108 k-points): 13 s on 16 vCPUs (AMD EPYC).", "Together these used 6.1 vCPU-minutes."]}}